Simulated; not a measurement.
{"formula": "CaHfIr2Al", "space_group": "I-4m2", "property": "Bader charges", "method": {"name": "r²SCAN, with Bader's analysis of the density", "program": "our DFT code", "known_error": "In our tests on over 100 crystals, our DFT code's and VASP's mean charges of an element differed by 0.01 e in the median, and by about 0.3 e at most, in perchlorates, where our DFT code's match a calculation with all the electrons."}, "notes": ["A Bader charge is not an oxidation state: in a salt it's usually smaller, and in an alloy it also counts how the atoms share the space.", "Our own script averages the atoms' charges, and gives any maximum of the density on a bond between two like atoms of a non-metal or metalloid to those atoms.", "Electrons between the atoms, as in an electride, count as an atom's unless the density has a maximum there.", "The values leave out spin–orbit coupling."], "structure": {"cell": {"a": 4.192, "c": 11.362}, "sites": [["Ca", "2a", 0, 0, 0], ["Hf", "2c", 0, 0.5, 0.25], ["Ir", "4e", 0, 0, 0.3872], ["Al", "2d", 0, 0.5, 0.75]], "relaxed_in": "r²SCAN", "starting_structure": "a calculated one from the Alexandria database"}, "values": {"mean_charges_e": {"Ca": 1.43, "Hf": 1.57, "Ir": -2.4, "Al": 1.8}, "mean_basin_volumes_Å3": {"Ca": 13.7, "Hf": 14.5, "Ir": 32.0, "Al": 7.7}}, "ground_state": {"method": "r²SCAN", "program": "our DFT code", "energy_above_hull_meV_per_atom": 31, "magnetic_order": "none"}, "run_times": {"this_property": ["Our DFT code, r²SCAN single point with Bader charges (5 atoms, 864 k-points): 17 s on 4 vCPUs (AMD EPYC)."]}}